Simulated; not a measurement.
{"fragment": "Ta((CH3)3CN)(N(CH3)2)3(NH3)", "formula": "TaC10H30N5", "face": "ε-TaN(10-11)", "about": "Part of a network of reactions for the thermal atomic layer deposition of TaN on itself. The slab was cut from the crystal at rev-vdW-DF2's lattice (a = 5.210, c = 2.913 Å), and is 9.2 Å thick, with its lowest 58% of atoms held and N outermost. In rev-vdW-DF2 it had the lowest surface energy of 12 endings with the film's own formula, of 4 low-index faces that aren't polar, each in its smallest cell. In rev-vdW-DF2's tests of this slab with Cl, CO and an adatom, a finer k-mesh than the energies' moved an energy of adsorption by up to 0.02 eV (0.7%), a wider cell (where the site was the same) by 0.006 eV (0.3%), and more held layers by 0.03 eV (1.1%), where the percentages are of those energies' mean size. Vibrations are taken on a rigid slab, so by the reduced mass the stretch of a bond to one of its N, other than H's, can be a quarter or more too low. The film is taken to be this form of the crystal, though it may grow in another, or be amorphous.", "method": "Plane-wave PAW DFT. rev-vdW-DF2 made the structures and vibrations, from starts that learned potentials proposed, and r²SCAN+rVV10, optB88-vdW and RPBE are single points on those structures. optB88-vdW is close kin to rev-vdW-DF2, so their agreement shows little, and RPBE has no dispersion, so it binds large fragments too weakly. A star marks what is adsorbed. Each fragment is alone in its cell on a clean face, where a film that grows is crowded and rough. Energies are electronic, with no zero-point energy unless they say so. The slab is Ta84N84, with its lowest 98 atoms held, in a cell of 1.96 nm² by 27.5 Å, with a dipole correction. Its k-mesh is 2×2 shifted for structures and 2×2 shifted for energies, which are extrapolated from a Gaussian smearing of 0.2 eV. Each energy had a search for lower electronic states. rev-vdW-DF2's also tested for a magnet, and the other methods have spin only where it found one. Free molecules and solids were relaxed in rev-vdW-DF2 too, in cells and meshes of their own, and each method has one cutoff for them and the slab. Atoms count as bonded within 1.22 times the sum of their covalent radii plus 0.1 Å, and hollows of different stacking aren't told apart. Wavenumbers are with the slab held still, so by the reduced mass the stretch of a bond to one of its atoms is too low, by up to about half where that atom is much the lighter.", "search": "The learned potential PET-MAD relaxed 112 starts, which were made by docking it at random sites. It then tried 96 changes to the lowest. Another learned potential relaxed 144 more starts. DFT relaxed 5 of the proposed structures.", "known_errors": ["Against 9 binding energies of H, O and small molecules on Ru, Rh and Ir, derived from measurements, the mean absolute error was 0.33 eV (29% of the mean size) in rev-vdW-DF2, 0.49 (43%) in r²SCAN+rVV10, 0.33 (29%) in optB88-vdW and 0.29 (25%) in RPBE. In rev-vdW-DF2, all of them were too strong. RPBE's error is mostly that of NH₃ and two alkanes, which it binds too weakly or not at all. In rev-vdW-DF2, 7 differences between them of over 0.2 eV (0.61 on average) were 25% off, and 100% had the right sign. So rev-vdW-DF2 missed our pass mark (0.2 eV and 25%, with differences under 50% off and 85% right in sign). Trends between faces are barely tested. No measured case had a halogen, a precursor or a large ligand, or was on Mo or a compound.", "In all 26 whole reactions that were checked against tabulated enthalpies (of metal halides, carbonyls and RuO₄), all four methods put the way from the gaseous precursor to the film too far uphill, by a mean 1.6 to 1.9 eV a molecule (47% to 57% of the mean size). Their spread doesn't show this error, and how it's shared among the steps is unknown.", "A random 75 early fragments were searched again, about three times as hard and from another seed. In rev-vdW-DF2 that found a state over 0.1 eV lower (3% of a mean formation energy) in 6 of them, by at most 0.8 eV. The larger ones among them had had about 50 to 65 starts on PET-MAD, where later ones have 112."], "first_starts_that_became_something_else_on_PET-MAD": {"Ta((CH3)3CN)(N(CH3)2)2(NH3)* + N(CH3)2*": 19, "Ta((CH3)3CN)(N(CH3)2)3* + NH3*": 14, "Ta((CH3)3CN)(N(CH3)2)2* + N(CH3)2* + NH3*": 5, "TaH((CH3)3CN)(N(CH3)2)3(NH2)*": 1, "others": 3}, "formation_energy_eV": {"reaction": "Ta(solid) + 10 CH4(g) + 5 NH3(g) → Ta((CH3)3CN)(N(CH3)2)3(NH3)* + 12.5 H2(g)", "rev-vdW-DF2": 3.67, "r²SCAN+rVV10": 4.14, "optB88-vdW": 2.95, "RPBE": 9.44, "range": "6.49 eV, 129% of their mean size (1.19 eV without RPBE)", "signs": "agree"}, "in_rev-vdW-DF2": {"bonded": "Ta to 1 N and 2 Ta; C to 1 Ta; H to 1 Ta; N to 1 Ta (×2)", "bonds_to_the_slab_Å": {"Ta1–N(s)": [2.11], "Ta1–Ta(s)": [3.31, 3.41], "C11–Ta(s)": [2.64], "H13–Ta(s)": [2.24], "N20–Ta(s)": [2.27], "N38–Ta(s)": [2.26]}, "own_bonds_Å": {"C2–C6": 1.55, "C6–C7": 1.54, "C6–C11": 1.54, "Ta1–N15": 1.82, "C6–N15": 1.46, "Ta1–N20": 2.61, "C16–N20": 1.49, "N20–C21": 1.49, "Ta1–N29": 2.08, "C25–N29": 1.46, "N29–C30": 1.46, "Ta1–N38": 2.3, "C34–N38": 1.49, "N38–C39": 1.48, "Ta1–N43": 2.39}, "bader_charge_e": -0.15, "bader_charges_e": {"Ta1": 2.42, "C2": 0.02, "C6": 0.4, "C7": 0.02, "C11": -0.09, "N15": -1.17, "C16": 0.28, "N20": -1.14, "C21": 0.27, "C25": 0.34, "N29": -1.11, "C30": 0.33, "C34": 0.29, "N38": -1.17, "C39": 0.29, "N43": -1.1}, "work_function_eV": {"clean": 4.27, "with_it": 3.31}, "d_band_centre_of_the_bonded_atoms_when_clean_eV": 0.83, "largest_move_of_a_slab_atom_Å": 0.19, "wavenumbers_cm-1": "47 59 67 77 92 96 104 108 121 125 135 169 174 186 187 194 197 211 224 225 227 240 243 249 254 267 284 286 295 300 305 310 321 325 337 349 364 380 400 409 424 437 467 490 518 529 545 561 566 685 792 858 871 890 900 945 970 988 991 1001 1026 1046 1065 1066 1072 1079 1090 1092 1109 1116 1126 1131 1171 1174 1181 1191 1213 1224 1233 1281 1344 1367 1370 1376 1381 1393 1398 1402 1410 1414 1416 1426 1432 1435 1437 1439 1440 1444 1446 1450 1451 1453 1456 1461 1467 1508 1533 1584 2752 2773 2839 2853 2875 2878 2879 2882 2884 2895 2899 2920 2925 2929 2942 2947 2955 2958 2986 3009 3015 3030 3035 3035 3045 3066 3084 3093 3371 3447", "poses_and_their_eV_above_it_on_the_structures_mesh": [["Ta to 1 N and 2 Ta; C to 1 Ta; H to 1 Ta; N to 1 Ta (×2)", 0.0], ["Ta to 1 N and 2 Ta; C to 1 Ta (×2); H to 1 Ta (×3); N to 1 Ta (×2)", 0.25], ["Ta to 4 Ta; H to 1 Ta; N to 1 Ta (×2)", 0.39], ["Ta to 1 N and 2 Ta; N to 1 Ta (×2); C to 1 Ta; H to 1 Ta", 0.4]], "structure_Å": "Ta1 0.00 0.00 2.09; C2 3.29 -0.10 4.19; H3 2.46 -0.12 4.90; H4 4.19 -0.49 4.69; H5 3.48 0.94 3.91; C6 2.99 -0.95 2.93; C7 2.99 -2.45 3.30; H8 3.97 -2.71 3.74; H9 2.22 -2.70 4.04; H10 2.85 -3.07 2.40; C11 4.20 -0.74 1.99; H12 4.20 0.31 1.64; H13 4.14 -1.52 1.19; H14 5.14 -0.91 2.53; N15 1.72 -0.57 2.33; C16 1.98 2.62 2.40; H17 1.81 2.34 3.45; H18 2.76 1.98 1.98; H19 2.34 3.67 2.37; N20 0.72 2.46 1.62; C21 -0.24 3.39 2.27; H22 0.15 4.42 2.29; H23 -1.19 3.43 1.71; H24 -0.44 3.09 3.31; C25 -1.46 0.94 4.83; H26 -1.79 1.82 4.29; H27 -1.02 1.29 5.79; H28 -2.35 0.33 5.11; N29 -0.47 0.15 4.10; C30 0.09 -0.80 5.07; H31 0.55 -0.28 5.93; H32 0.82 -1.45 4.61; H33 -0.72 -1.44 5.48; C34 -0.26 -3.18 2.39; H35 -0.24 -3.11 3.49; H36 0.77 -3.20 2.00; H37 -0.75 -4.14 2.12; N38 -1.01 -2.04 1.80; C39 -2.38 -2.14 2.35; H40 -3.06 -1.43 1.85; H41 -2.39 -1.95 3.44; H42 -2.79 -3.15 2.17; N43 -2.20 0.93 2.10; H44 -2.67 0.76 1.17; H45 -2.27 1.94 2.23; H46 -2.80 0.50 2.81; Ta(s) 1.43 0.06 -0.90; Ta(s) -0.91 -2.08 -0.46; N(s) -0.37 -0.10 0.01; Ta(s) 4.73 -0.23 -0.54; Ta(s) 1.09 3.42 -0.41"}, "doubts": ["Some of these results are doubtful; see the notes after them."], "notes_on_the_results": {"doubts": ["It has a pose 0.11 eV lower in rev-vdW-DF2 that counts as broken, though its Ta–C distance is only 3.02 Å, so its energy depends on where a bond is taken to end.", "In DFT 1 of its 5 starts didn't stay whole, and the lowest of those became Ta((CH3)3CN)(N(CH3)2)2(NH3)* + N(CH3)2*, so this minimum may be a high and short-lived one, whose energy is no guide to how strongly the face binds it."]}, "run_times": ["a search for a fragment's poses with the learned potential PET-MAD (214 atoms): 2,445 s on 16 vCPUs (AMD EPYC).", "relaxations with a learned potential, and not DFT (214 atoms): 50 s on one shared H100.", "rev-vdW-DF2 relaxation of a slab, 6 runs (168 to 214 atoms): 202 to 3,652 s each on 16 vCPUs (AMD EPYC, Intel Xeon).", "a run of the DFT code that needed more memory, 2 runs (168 to 214 atoms): 312 to 335 s each on 16 vCPUs (AMD EPYC, Intel Xeon).", "rev-vdW-DF2 single point on a slab, with a search for lower electronic states, 2 runs (168 to 214 atoms): 890 to 1,091 s each on 32 vCPUs (AMD EPYC, Intel Xeon).", "r²SCAN+rVV10 single point on a slab, with a search for lower electronic states, 2 runs (168 to 214 atoms): 633 to 1,000 s each on 16 vCPUs (AMD EPYC, Intel Xeon).", "optB88-vdW single point on a slab, with a search for lower electronic states, 2 runs (168 to 214 atoms): 218 to 496 s each on 16 vCPUs (AMD EPYC, Intel Xeon).", "RPBE single point on a slab, with a search for lower electronic states, 2 runs (168 to 214 atoms): 431 to 938 s each on 16 vCPUs (Intel Xeon).", "rev-vdW-DF2 single point on a slab, with a search for lower electronic states (168 atoms): 192 s on 16 vCPUs (AMD EPYC).", "rev-vdW-DF2 force constants of an adsorbate by finite differences in the DFT code, 8 runs (214 atoms): 3,200 to 12,804 s each on 16 vCPUs (AMD EPYC, Intel Xeon)."]}